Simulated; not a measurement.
{"formula": "CaFeOSe", "space_group": "Cmc2_1", "property": "infrared spectrum", "method": {"name": "r²SCAN, from the harmonic vibrations at Γ and the Born charges, with those charges from Berry phases, and with the electronic permittivity in HSE06", "program": "dft", "known_error": "In our tests of r²SCAN on 200 measured infrared and Raman lines of 41 crystals, half of the frequencies were within 1.6% and nine in ten within 7%, soft ones worst, but no intensity was compared with a measurement; none of those tests was on a magnet."}, "notes": ["In our tests HSE06's electronic permittivity was 5% below the measured one in MnO, and 7 to 25% below PBEsol+U's in four oxides.", "By symmetry, the optical modes are 4A2, seen in Raman spectra alone; and 7A1 + 3B1 + 7B2, seen in both Raman and infrared spectra.", "Only a few kinds of bond are examined in naming a mode's motion, so it may also stretch others.", "The lines are at their harmonic, transverse frequencies. Stability away from Γ wasn't calculated. Intensities are areas, averaged over directions and for a mole of the formula as it's written. A relative one has the largest as 100, and is null where symmetry forbids the line. Brackets give the direction of the field that is absorbed. Only the main shares of the kinetic energy are given.", "The remaining notes are on the crystal's structure and ground state.", "r²SCAN can choose the wrong magnetic order, or give one to a crystal that really has none.", "r²SCAN puts the magnetic metals Cr, Fe and Co too low in energy beside many of their compounds, so this crystal's energy above the hull may be too high."], "caution": "The crystal's structure or ground state is in some doubt; see the notes after the results.", "values": {"infrared_active_lines": 17, "strongest_line_cm-1": 560, "its_intensity_km_per_mol": 471, "total_intensity_km_per_mol": 1803, "highest_polar_longitudinal_frequency_cm-1": 626, "lines": [{"frequency_cm-1": 59, "symmetry": "A1 (∥ c)", "relative_intensity": 0, "raman_active": true, "kinetic_energy": "Se 49%, Fe 34%"}, {"frequency_cm-1": 92, "symmetry": "A2", "relative_intensity": null, "raman_active": true, "kinetic_energy": "Se 62%, Fe 37%"}, {"frequency_cm-1": 96, "symmetry": "B2 (∥ b)", "relative_intensity": 0, "raman_active": true, "kinetic_energy": "Se 62%, Fe 21%"}, {"frequency_cm-1": 132, "symmetry": "A2", "relative_intensity": null, "raman_active": true, "kinetic_energy": "Ca 76%, O 21%"}, {"frequency_cm-1": 152, "symmetry": "B2 (∥ b)", "relative_intensity": 14, "raman_active": true, "kinetic_energy": "Ca 38%, Se 31%, Fe 24%"}, {"frequency_cm-1": 153, "symmetry": "A1 (∥ c)", "relative_intensity": 0, "raman_active": true, "kinetic_energy": "Fe 50%, Se 32%"}, {"frequency_cm-1": 155, "symmetry": "B1 (∥ a)", "relative_intensity": 22, "raman_active": true, "kinetic_energy": "Ca 55%, Se 37%"}, {"frequency_cm-1": 163, "symmetry": "B2 (∥ b)", "relative_intensity": 8, "raman_active": true, "kinetic_energy": "Fe 49%, Se 36%"}, {"frequency_cm-1": 166, "symmetry": "A1 (∥ c)", "relative_intensity": 2, "raman_active": true, "kinetic_energy": "Se 44%, Ca 35%, Fe 20%"}, {"frequency_cm-1": 184, "symmetry": "A2", "relative_intensity": null, "raman_active": true, "kinetic_energy": "Fe 60%, Se 38%"}, {"frequency_cm-1": 186, "symmetry": "B1 (∥ a)", "relative_intensity": 4, "raman_active": true, "kinetic_energy": "Fe 69%, Se 21%"}, {"frequency_cm-1": 201, "symmetry": "A1 (∥ c)", "relative_intensity": 2, "raman_active": true, "kinetic_energy": "Ca 69%, Fe 29%"}, {"frequency_cm-1": 209, "symmetry": "A1 (∥ c)", "relative_intensity": 38, "raman_active": true, "kinetic_energy": "Ca 55%, Se 31%"}, {"frequency_cm-1": 210, "symmetry": "B2 (∥ b)", "relative_intensity": 6, "raman_active": true, "kinetic_energy": "Ca 65%, Se 28%"}, {"frequency_cm-1": 245, "symmetry": "B2 (∥ b)", "relative_intensity": 28, "raman_active": true, "kinetic_energy": "Ca 48%, Fe 34%, O 17%"}, {"frequency_cm-1": 328, "symmetry": "A2", "relative_intensity": null, "raman_active": true, "kinetic_energy": "O 79%, Ca 21%"}, {"frequency_cm-1": 342, "symmetry": "B1 (∥ a)", "relative_intensity": 61, "raman_active": true, "kinetic_energy": "O 84%, Ca 15%"}, {"frequency_cm-1": 432, "symmetry": "A1 (∥ c)", "relative_intensity": 25, "raman_active": true, "kinetic_energy": "O 93%", "motion": "stretches Fe–O"}, {"frequency_cm-1": 494, "symmetry": "B2 (∥ b)", "relative_intensity": 43, "raman_active": true, "kinetic_energy": "O 66%, Fe 34%", "motion": "stretches Fe–O"}, {"frequency_cm-1": 560, "symmetry": "A1 (∥ c)", "relative_intensity": 100, "raman_active": true, "kinetic_energy": "O 80%, Fe 20%", "motion": "stretches Fe–O"}, {"frequency_cm-1": 568, "symmetry": "B2 (∥ b)", "relative_intensity": 29, "raman_active": true, "kinetic_energy": "O 96%", "motion": "stretches Fe–O"}]}, "structure": {"cell": {"a": 3.907, "b": 13.053, "c": 5.897}, "sites": [["Ca", "4a", 0, 0.168, 0], ["Fe", "4a", 0, 0.4571, 0.1395], ["O", "4a", 0, 0.4253, 0.4539], ["Se", "4a", 0, 0.1532, 0.4969]], "relaxed_in": "r²SCAN", "starting_structure": "a calculated one from the Open Quantum Materials Database"}, "ground_state": {"method": "r²SCAN", "program": "dft", "energy_above_hull_meV_per_atom": 45, "magnetic_order": "antiferromagnetic"}, "notes_on_the_results": {"notes": ["The Born charges, as means over directions and each element's atoms, are 2.56 for Ca, 1.71 for Fe, −2.27 for O and −2.00 for Se. A line's dipole needn't follow from the mean Born charges, since their principal values run from 1.15 to 2.58 for Fe and from −3.00 to −1.65 for O.", "The remaining notes are on the crystal's structure and ground state.", "Without a U, the gap in r²SCAN of a compound with moments on an open d shell can be several times too narrow."]}, "run_times": {"this_property": ["r²SCAN finite-difference Γ-point phonons with their ground state (8 atoms, 160 k-points, spin-polarised): 13 min on 16 vCPUs (AMD EPYC).", "r²SCAN single point with Berry-phase polarisation, 17 runs (8 atoms, 700 k-points, spin-polarised): 78 s to 3.1 min each on 16 vCPUs (AMD EPYC), summing to 34 min.", "HSE06 single point (8 atoms, 48 k-points, spin-polarised): 39 s on 16 vCPUs (AMD EPYC).", "HSE06 DFPT permittivity and Born charges with their ground state (8 atoms, 48 k-points, 192-point k-mesh for the field's response in a reduced basis, 320-point k-mesh for the sum of the electric susceptibility, 12-point k-mesh for the exact exchange in that response, spin-polarised): 57 min on 32 vCPUs (Intel Xeon).", "Together these used 43 vCPU-hours."]}}